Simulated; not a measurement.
{"formula": "Ca3Y4Te8", "space_group": "C2/m", "property": "relaxed structure and formation energy", "method": {"name": "r²SCAN+rVV10", "program": "dft"}, "notes": ["A learned potential took the relaxation's first steps, and DFT finished it. No distortion of lower symmetry was looked for, except any that an order of spins or orbitals brings, so the crystal may be unstable against one.", "The values with spin–orbit coupling rest on a further run, with no atom moved. All the others leave it out.", "The hull is built from a list of measured and predicted phases of these elements, in the same method. Most of those were relaxed by a learned potential and then loosely by DFT, which in a few left the potential's cell as it was.", "In our tests the cohesive energies of 22 transition metals missed by 0.4 eV per atom on average, and a compound carries its elements' errors in proportion.", "The states at the Fermi level are averaged over about 0.1 eV.", "A label such as Ca1 counts that element's sites, in the structure's order.", "The formation energy is relative to fcc Ca, hcp Y (ferromagnetic in r²SCAN+rVV10, unlike the real metal; the moments lower that metal by about 40 meV per Y atom) and trigonal Te.", "Our list of phases has no other structure of this formula, so none was compared."], "values": {"formation_energy_eV_per_atom": -1.751, "energy_above_hull_meV_per_atom": 22, "cohesive_energy_eV_per_atom": 4.69, "band_gap_eV": 0.0, "states_at_fermi_level_per_eV_per_atom": 0.28, "unenhanced_sommerfeld_coefficient_mJ_per_K2_per_mol_of_atoms": 0.66, "density_g_per_cm3": 5.22, "volume_Å3_per_atom": 31.72, "magnetic_order": "none", "formation_energy_with_spin_orbit_eV_per_atom": -1.742, "band_gap_with_spin_orbit_eV": 0.0, "states_at_fermi_level_with_spin_orbit_per_eV_per_atom": 0.28, "dimensions_of_bonding": 3, "is_polar": false, "nearest_neighbours_Å": {"Y–Te": 3.06, "Ca–Te": 3.09}, "neighbours": {"Ca1 and Ca2": "6 Te at 3.09 to 3.13 Å [CaTe₆ octahedron]", "Y1 and Y3": "6 Te at 3.06 to 3.10 Å [YTe₆ octahedron]", "Y2": "6 Te (2 at 3.09, 2 at 3.11 and 2 at 3.13 Å) [YTe₆ octahedron]", "Te1": "3 Y (1 at 3.08 and 2 at 3.10 Å) and 3 Ca (2 at 3.09 and 1 at 3.11 Å)", "Te2": "3 Y (2 at 3.09 and 1 at 3.11 Å) and 2 Ca at 3.10 Å", "Te3": "4 Y (1 at 3.08, 2 at 3.10 and 1 at 3.13 Å) and 1 Ca at 3.13 Å", "Te4": "2 Y at 3.06 and 3.09 Å and 3 Ca (2 at 3.10 and 1 at 3.12 Å)"}, "lowest_mixture_of_other_formulas": [{"formula": "CaTe", "space_group": "Fm-3m", "share_of_atoms": 0.4, "formation_energy_eV_per_atom": -1.927, "structure_is_from": "the Materials Project"}, {"formula": "Y5Te6", "space_group": "C2/m", "share_of_atoms": 0.367, "formation_energy_eV_per_atom": -1.663, "structure_is_from": "Alexandria"}, {"formula": "Y3Te4", "space_group": "C2/m", "share_of_atoms": 0.233, "formation_energy_eV_per_atom": -1.682, "structure_is_by_analogy": true}], "energy_above_that_mixture_meV_per_atom": 22}, "structure": {"cell": {"a": 12.371, "b": 12.39, "c": 8.723, "beta": 134.62}, "sites": [["Ca", "2a", 0, 0, 0], ["Ca", "4e", 0.25, 0.25, 0], ["Y", "2b", 0, 0.5, 0], ["Y", "2d", 0, 0.5, 0.5], ["Y", "4f", 0.25, 0.25, 0.5], ["Te", "4g", 0, 0.2513, 0], ["Te", "4h", 0, 0.2487, 0.5], ["Te", "4i", 0.2489, 0, 0.5037], ["Te", "4i", 0.2533, 0, 0.0016]], "relaxed_in": "r²SCAN+rVV10", "before_relaxation": {"source": "a calculated one from the Alexandria database", "space_group": "C2/m", "cell": {"a": 12.446, "b": 12.481, "c": 8.783, "beta": 134.55}, "sites": [["Ca", "2a", 0, 0, 0], ["Ca", "4e", 0.25, 0.25, 0], ["Y", "2b", 0, 0.5, 0], ["Y", "2d", 0, 0.5, 0.5], ["Y", "4f", 0.25, 0.25, 0.5], ["Te", "4g", 0, 0.2515, 0], ["Te", "4h", 0, 0.2491, 0.5], ["Te", "4i", 0.2494, 0, 0.5042], ["Te", "4i", 0.2545, 0, 0.0032]]}}, "notes_on_the_results": {"notes": ["Through its 6 Te, Ca1 shares edges with 4 Ca and 6 Y, and corners with 6 Y. Through its 6 Te, Ca2 shares edges with 2 Ca and 8 Y, and corners with 6 Ca (Ca–Te–Ca 179°). Through its 6 Te, Y1 shares edges with 4 Ca and 6 Y, and corners with 6 Ca. Through its 6 Te, Y2 shares edges with 6 Ca and 6 Y. Through its 6 Te, Y3 shares edges with 6 Ca and 4 Y, and corners with 6 Y (Y–Te–Y 178 to 179°).", "The relaxed crystal is itself among the listed phases, one from Alexandria.", "No lower state came from starting with parallel or opposed spins.", "Its electrons could fill whole bands, but these overlap the next by at least 1.18 eV."], "on_the_method": {"known_error": "On compounds with a large volume per atom in our tests, it missed measured formation enthalpies by 0.06 eV per atom and volumes by 1.7% on average. Its competing phases and elements may have used any of our builds. Put on one zero, their energies agreed within 0.13 meV per atom in nine of ten, but about one magnetic run in fifty ended in another state."}}, "run_times": {"relaxation_and_ground_state": ["The learned potential PET-MAD, first guess at the structure, which DFT may not use (15 atoms): 12 s on 4 vCPUs (AMD EPYC).", "r²SCAN+rVV10 single point, 11 runs: from 8 s (15 atoms, 4×4×4 k-mesh, spin-polarised, light settings) to 43 s (30 atoms, 32 k-points, spin-polarised, light settings) on 16 vCPUs (AMD EPYC), summing to 3.5 min.", "r²SCAN+rVV10 relaxation (15 atoms, 75 k-points, 5 steps): 17 s on 16 vCPUs (AMD EPYC).", "r²SCAN+rVV10 single point with band energies (15 atoms, 5×5×5 k-mesh, bands at 146 k-points): 25 s on 16 vCPUs (AMD EPYC).", "r²SCAN+rVV10 single point with density of states (15 atoms, 48 k-points, 384-point k-mesh for the density of states): 23 s on 16 vCPUs (AMD EPYC).", "r²SCAN+rVV10+SOC single point with density of states (15 atoms, 48 k-points, 384-point k-mesh for the density of states): 99 s on 16 vCPUs (AMD EPYC).", "Together these used 1.7 vCPU-hours."]}}